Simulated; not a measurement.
{"formula": "CoRh2Pt", "space_group": "P4/mmm", "property": "magnetic moments under pressure", "method": {"name": "r²SCAN, from cells of slightly less and more volume with the shape and atoms relaxed, at 0 K", "program": "dft", "known_error": "In our tests of r²SCAN on three strongly magnetic metals, the net moment's fall with pressure was within 12% of the measured one in two of them, but three times too small in YFe₂, and in 29 crystals whose d ln m/d ln V was 1 or more, another meta-GGA found no magnetic order in half, and typically differed by a factor of two in the rest."}, "notes": ["The values leave out spin–orbit coupling.", "The remaining notes are on the crystal's structure and ground state.", "r²SCAN puts the magnetic metals Cr, Fe and Co too low in energy beside many of their compounds, so one that has been made can seem unstable, most of all where that element is among its competing phases.", "r²SCAN can give a metal moments that are too large, or that the real one lacks, and can choose the wrong order."], "values": {"log_moment_slope_with_log_volume": 0.62, "hydrostatic_bulk_modulus_GPa": 247}, "structure": {"cell": {"a": 3.825, "c": 3.738}, "sites": [["Co", "1a", 0, 0, 0], ["Rh", "2e", 0, 0.5, 0.5], ["Pt", "1c", 0.5, 0.5, 0]], "relaxed_in": "r²SCAN", "starting_structure": "a calculated one from the Alexandria database"}, "ground_state": {"method": "r²SCAN", "program": "dft", "energy_above_hull_meV_per_atom": 5, "magnetic_order": "ferromagnetic"}, "notes_on_the_results": {"notes": ["With 2% less and more volume (steps of 0.02 in ln V), and the shape and atoms relaxed, in the same magnetic order, the pressure changes by +5.19 and −4.69 GPa, which is a bulk modulus of 247 GPa. Each 1% of volume changes a by 0.37% and c by 0.27%.", "The integral of the spin density's size, which is 0.96 μB per atom, changes by −1.21% when squeezed and by +1.28% when stretched, so d ln m/d ln V is 0.62. The net moment changes by −0.039 and +0.041 μB per formula unit."]}, "run_times": {"this_property": ["r²SCAN relaxation in a fixed cell, 5 runs (4 atoms, 3,744 k-points, spin-polarised, 1 step): 11 to 24 s each on 16 vCPUs, summing to 95 s."]}}